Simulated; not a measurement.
{"property": "XPS core-level shifts at a defect", "host": "4H-SiC", "formula": "SiC", "space_group": "P6_3mc", "defect": "B on a site of Si next to O on a site of C", "symbol": "B_Si–O_C(+1)", "charge": 1, "series": ["Core-level shifts of B in 4H-SiC", "Core-level shifts of O in 4H-SiC", "Core-level shifts of the host's atoms around a guest on a site of Si next to O on a site of C in 4H-SiC"], "method": "Every value is calculated by DFT, and not measured, in the plane-wave PAW program VASP 6.6.1. The cell has 160 sites, on a lattice from r²SCAN in our DFT code, with one mean-value k-point, a cutoff of 410 eV and the PAW files B_GW, C, O and Si_GW. The start is the lowest state of this charge in an earlier search of many sites, shapes and spins, in r²SCAN and HSE06. Its relaxation is in the meta-GGA r²SCAN, as a closed shell. That state's bonds, charges and core levels are used to choose at most three atoms, within 5.5 Å of the defect. On that structure, r²SCAN, the screened hybrid HSE06 and the GGA PBEsol give each one's binding energy as the difference of two total energies (ΔSCF), without and with a whole core hole. Its electron leaves the cell, the valence electrons relax, and the atoms and the other core electrons are held. The hole has no spin, and there is no spin–orbit coupling. Such an energy holds a constant of the PAW file, so only its shift is given, from a reference in the same supercell. Our own code aligns each cell with the perfect one by its far atoms' core levels, and takes out the potential of a charged defect's images, as Kumagai and Oba's point charges (Phys. Rev. B 89, 195205) in the crystal's calculated static permittivity. Bader charges are from critic2, with the smooth valence density summed in the whole density's basins, so they can differ from all-electron ones. The warm-ups start from neutral atoms' density, which in a charged cell draws a harmless warning from VASP's mixer (BRMIX).", "definitions": "A positive shift is to a higher binding energy. It's that between two peaks of one sample, with one Fermi level, in the limit of few defects. A defect that moves the Fermi level also moves all the peaks together, which isn't counted. A charged defect's own potential is counted, with no screening by free carriers or by a nearby defect of the other sign. The initial-state part is from the Kohn–Sham core level in the ground state, and the screening part is the rest, which is negative where the electrons screen the hole better than at the reference. The final state is the one that an SCF with a closed shell reached, and there are no satellites, widths or intensities. Few atoms lie beside a dilute defect, so a shift doesn't show that its peak could be seen. A small v is a vacancy.", "lab_check": "This method missed its lab check, whose mark was a mean miss of 25%. On 36 shifts of a host's atom with one or two known bonds changed, r²SCAN's mean miss was 0.63 eV, or 56% of the measured shifts' mean size (59% in HSE06 and 52% in PBEsol). Of the 34 that were measured at 0.3 eV or more, it gave 33 the right sign and 1 almost no shift, but it gave the smaller shift of Si–H in silicon the wrong sign. All are lines of O, C, Si, Ge or As, so no metal's line was checked, and none was measured at a lone defect in a bulk crystal. They are of the same bond at a surface, at an interface or in a film, where its strain, screening and charge differ. Our shift was too large in 13 of the 14 where our defect was charged (mostly O–H), and too small in 15 of the 22 where it was neutral. On 6 shifts between two forms of a guest, mostly in heavily doped or implanted samples, r²SCAN's mean miss was 2.55 eV (89%), with every sign right. Most of that miss is from two shifts in SiO₂ between forms of opposite charge, which it made about 2.5 times too large.", "known_error": "In our tests in r²SCAN, a cell about twice as large moved 35 shifts at 16 charged defects by a mean 0.02 eV (1.5% of their mean size) and at most 0.08, and 12 shifts at 6 neutral ones by a mean 0.04 eV (6%) and at most 0.15, at a deep defect in silicon. A cutoff of 600 eV with harder PAW files for the light elements moved 20 shifts by a mean 0.01 eV (0.7%). Like atoms' core levels in the perfect cells differ by up to 0.04 eV, and mostly by under 0.01, so a shift of under 0.1 eV means little. Searching 61 defects again, with three times the random moves, found a lower state at 7 of their 183 stable charges (4%).", "notes": ["In our test on one pair of gas molecules, the frozen core of this PAW file for B made the B 1s shift 7% larger than all-electron ΔSCF's in PySCF."], "lines": [{"line": "B 1s", "atom": "B1", "which": "the defect's own B", "neighbours_in_r²SCAN": "3 C at 1.63 Å", "Bader_charge_in_r²SCAN_e": 1.82, "against": "the line of B_Si(-1) in the same crystal", "shift_eV": {"r²SCAN": 1.3, "HSE06": 1.39, "PBEsol": 1.15}, "agreement_between_methods": "The three methods agree on the sign. They span 0.24 eV, or 19% of their mean size.", "parts_in_r²SCAN_eV": {"initial_state": 1.19, "screening": 0.11}, "alignment_and_images_included_in_r²SCAN_eV": 0.67, "reference_sites_in_r²SCAN": [{"neighbours": "4 C at 1.77 to 1.78 Å", "Bader_charge_e": 1.7}]}, {"line": "O 1s", "atom": "O2", "which": "the defect's own O", "neighbours_in_r²SCAN": "3 Si at 1.84 to 1.85 Å", "Bader_charge_in_r²SCAN_e": -1.67, "against": "the line of O_C(+2) in the same crystal", "shift_eV": {"r²SCAN": -0.71, "HSE06": -0.72, "PBEsol": -0.69}, "agreement_between_methods": "The three methods agree on the sign. They span 0.03 eV, or 4% of their mean size.", "parts_in_r²SCAN_eV": {"initial_state": -1.22, "screening": 0.51}, "alignment_and_images_included_in_r²SCAN_eV": -0.41, "reference_sites_in_r²SCAN": [{"neighbours": "4 Si at 2.00 to 2.02 Å", "Bader_charge_e": -1.66}]}, {"line": "C 1s", "atom": "C3", "which": "the C whose bonds the defect changes most, or one of several such, which is on or near a site of its own, 1.6 Å from the nearest part of the defect", "neighbours_in_r²SCAN": "1 B at 1.63 Å and 3 Si at 1.91 to 1.92 Å", "Bader_charge_in_r²SCAN_e": -2.61, "against": "the line of C on the same kind of site in the perfect crystal", "shift_eV": {"r²SCAN": 0.51, "HSE06": 0.52, "PBEsol": 0.49}, "shift_from_the_mean_line_of_all_its_sites_eV": {"r²SCAN": 0.49, "HSE06": 0.49, "PBEsol": 0.47}, "agreement_between_methods": "The three methods agree on the sign. They span 0.03 eV, or 6% of their mean size.", "parts_in_r²SCAN_eV": {"initial_state": 0.53, "screening": -0.02}, "alignment_and_images_included_in_r²SCAN_eV": 0.25, "reference_sites_in_r²SCAN": [{"is_this_atom's": true, "share": 0.5, "neighbours": "4 Si at 1.88 to 1.90 Å", "Bader_charge_e": -2.73, "shift_from_the_mean_eV": -0.03}, {"share": 0.5, "neighbours": "4 Si at 1.89 Å", "Bader_charge_e": -2.73, "shift_from_the_mean_eV": 0.03}]}], "structure_in_r²SCAN": {"shape": "One B lies 0.48 Å from a 4-fold site of Si, with 3 C at 1.63 Å. One O lies 0.33 Å from a 4-fold site of C, with 3 Si at 1.84 to 1.85 Å. Those two atoms are 2.70 Å apart. The site of Si that holds B is of kind 1 of 2, which has 4 C at 1.88 to 1.89 Å in the perfect crystal. The site of C that holds O is of kind 1 of 2, which has 4 Si at 1.88 to 1.90 Å in the perfect crystal.", "largest_force_eV_per_Å": 0.03, "triplet_above_the_closed_shell_at_this_structure_and_k_point_eV": 2.82, "nearest_and_most_shifted_atoms": {"columns": "atom, x, y and z (Å from the defect's middle), Bader charge (e), and initial-state shift (eV; B 1s, C 1s, O 1s and Si 2p) from its own site in the perfect crystal, or for one of the defect's own atoms from its reference", "rows": ["B1 0.000 1.269 0.454 +1.82 +1.19", "O2 0.000 -1.269 -0.454 -1.67 -1.22", "C3 -1.407 1.677 -0.263 -2.61 +0.53", "C4 1.406 1.680 -0.264 -2.62 +0.51", "C5 -0.002 0.871 2.039 -2.62 +0.49", "Si6 1.565 -1.915 0.277 +2.80 +1.30", "Si7 -1.567 -1.916 0.280 +2.80 +1.30", "Si8 0.001 -1.008 -2.282 +2.80 +1.28", "Si9 -1.524 3.498 0.304 +2.72 +0.33", "Si10 1.527 3.504 0.301 +2.72 +0.34", "Si11 -0.003 2.625 2.803 +2.71 +0.31", "C12 -1.540 -3.654 -0.341 -2.73 +0.44", "C13 1.537 -3.656 -0.342 -2.73 +0.44", "C14 -1.538 -1.863 -2.847 -2.74 +0.49", "C15 1.538 -1.865 -2.848 -2.73 +0.50", "C16 3.023 -0.952 -0.344 -2.72 +0.59", "C17 -3.024 -0.957 -0.340 -2.72 +0.59", "C18 1.504 -1.829 2.135 -2.72 +0.58", "C19 -1.509 -1.830 2.138 -2.72 +0.58"]}, "references": {"B_Si(-1)": "One B lies on a 4-fold site of Si, with 4 C at 1.77 to 1.78 Å. The site of Si that holds B is of kind 2 of 2, which has 4 C at 1.89 to 1.90 Å in the perfect crystal.", "O_C(+2)": "One O lies on a 4-fold site of C, with 4 Si at 2.00 to 2.02 Å. The site of C that holds O is of kind 1 of 2, which has 4 Si at 1.88 to 1.90 Å in the perfect crystal."}, "primitive_cell_Å": ["3.0779 0.0000 0.0000", "-1.5390 2.6655 0.0000", "0.0000 0.0000 10.0772"], "supercell_matrix": [[0, 4, 0], [2, -1, -1], [-5, -2, 0]], "nearest_image_Å": 12.3}, "run_times": ["r²SCAN relaxation in VASP, with core levels and a triplet's single point, 3 runs (160 atoms): 277 to 726 s each on 16 vCPUs (AMD EPYC, Intel Xeon).", "r²SCAN relaxation of the perfect cell in VASP, with core levels and Bader charges (160 atoms): 369 s on 16 vCPUs (AMD EPYC).", "r²SCAN single point in VASP, and its Bader charges in critic2, 4 runs (160 atoms): 151 to 310 s each on 16 vCPUs (AMD EPYC).", "r²SCAN single points without a core hole and with each, in VASP, from a semilocal warm-up, 4 runs (160 atoms): 382 to 802 s each on 16 vCPUs (AMD EPYC, Intel Xeon).", "HSE06 single point without a core hole, in VASP, from a semilocal warm-up, 4 runs (160 atoms): 400 to 713 s each on 16 vCPUs (AMD EPYC).", "HSE06 single point with a core hole, in VASP, from a semilocal warm-up, 7 runs (160 atoms): 597 to 789 s each on 16 vCPUs (AMD EPYC).", "PBEsol single points without a core hole and with each, in VASP, from a semilocal warm-up, 4 runs (160 atoms): 113 to 301 s each on 16 vCPUs (AMD EPYC).", "PBEsol single point without a core hole, in VASP, from a semilocal warm-up (160 atoms): 72 s on 16 vCPUs (AMD EPYC)."]}